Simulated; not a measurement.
{"formula": "Ti3Nb2Pd", "space_group": "P4/mmm", "property": "plasma frequency and Fermi velocity", "method": {"name": "r²SCAN", "program": "The DFT code and BoltzTraP2 26.3.1", "known_error": "In our tests on 28 metals, its plasma frequencies missed the measured ones by 13% in the median and were mostly too high, most of all in the magnets Fe and FeSn, at 1.7 and 2.6 times the measured."}, "notes": ["BoltzTraP2 interpolated the bands from 638 irreducible k-points. The sums over the Fermi surface are at 300 K, without spin–orbit coupling. The plasma frequency is Drude's, unscreened. All electrons are taken to have one mean free path λ, which isn't calculated. Correlations that make electrons heavier are left out.", "These are the figures of the magnetic order that is given, and can change much with that order."], "caution": "The crystal's structure or ground state is in some doubt; see the notes after the results.", "values": {"plasma_frequency_eV": 3.59, "rms_fermi_velocity_1e5_m_per_s": 2.92, "resistivity_times_mean_free_path_1e-16_ohm_m2": 12.1, "lowest_plasma_frequency_eV": 2.22, "highest_plasma_frequency_eV": 4.1, "resistivity_times_mean_free_path_along_best_axis_1e-16_ohm_m2": 9.42, "resistivity_times_mean_free_path_along_worst_axis_1e-16_ohm_m2": 27.9}, "structure": {"cell": {"a": 3.211, "c": 9.795}, "sites": [["Ti", "1a", 0, 0, 0], ["Ti", "2g", 0, 0, 0.3384], ["Nb", "2h", 0.5, 0.5, 0.1707], ["Pd", "1d", 0.5, 0.5, 0.5]], "relaxed_in": "r²SCAN", "starting_structure": "a calculated one from the Alexandria database"}, "ground_state": {"method": "r²SCAN", "program": "dft", "energy_above_hull_meV_per_atom": 50, "magnetic_order": "antiferromagnetic"}, "notes_on_the_results": {"notes": ["The plasma frequency is 4.10 eV in the ab plane and 2.22 along c, with a root mean square of 3.59. On their own k-mesh, these sums have 0.97 states per eV and atom at the Fermi level.", "The resistivity times λ is 9.42 × 10⁻¹⁶ Ω m² in the ab plane and 27.9 along c, with a harmonic mean of 12.1.", "The remaining notes are on the crystal's structure and ground state.", "DFT often gives a metal weak moments that the real one lacks, so this one's may not be real."]}, "run_times": {"this_property": ["r²SCAN single point with band energies, 8 runs (12 atoms, 512 k-points, spin-polarised): from 21 s (bands at 48 k-points) to 59 s (bands at 319 k-points) on 16 vCPUs, summing to 5.8 min.", "BoltzTraP2, band interpolation and Boltzmann transport, 4 runs (12 atoms): from 4 s (20 bands, 48 irreducible k-points) to 11 s (22 bands, 638 irreducible k-points) on 4 vCPUs (AMD EPYC), summing to 26 s.", "Together these used 94 vCPU-minutes."]}}